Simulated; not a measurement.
{"formula": "Tl2Ag2Se3S", "space_group": "C2", "property": "orbital make-up of the electronic states", "method": {"name": "r²SCAN+rVV10, with Löwdin's projections of the states", "program": "our DFT code", "known_error": "In our tests on 61 crystals, our DFT code and VASP agreed within 0.05 eV on a centre and 1 point on a share nine times in ten, but another choice of orbitals often changes a share by 10 to 60% of itself, and typically moves a centre by 0.1 eV, or by 0.3 for an early metal's d and 0.7 for a metal's p."}, "notes": ["Our DFT code projects the states on free atoms' orbitals, made orthogonal by Löwdin's method, and our own script averages over energy, so counts and shares are approximate.", "A shell's centre is the mean energy of the middle 80% of its filled states, over all its element's atoms, and its marks are the means around their 10% and 90% points. Its count includes its share of the bonds, so a formally empty shell has one too.", "Energies are from the Fermi level, and states are counted down to −12 eV, or −17 for Tl 6s, Tl 6p, Se 4p and S 3p. A shell may have gaps between its marks, so its centre is a mean and needn't be a level. Weight in a distant band can pull a mark far out, and the centre too.", "Densities of states are of both spins, and are converged to about 5%, except beside narrow peaks and in dips. Those at the Fermi level are averaged over about 0.1 eV, so beside a steep edge they take in its tail.", "The rest of the states lies in shells that aren't named, such as most elements' outer s, or in no orbital, as between the atoms. Most metals' empty p shells aren't projected on, so their neighbours' counts and shares take in part of that weight.", "These states are calculated without spin–orbit coupling, which would split Se 4p and Tl 6p.", "The remaining notes are on the crystal's structure and ground state.", "r²SCAN+rVV10 puts Cu's and Ag's filled d levels too high, so such a compound's gap is typically 0.6 to 1.1 eV too narrow, and can close."], "structure": {"cell": {"a": 13.39, "b": 6.126, "c": 6.019, "beta": 116.51}, "sites": [["Tl", "4c", 0.1262, 0, 0.3696], ["Ag", "4c", 0.115, 0.5022, 0.8202], ["Se", "2a", 0, 0.7318, 0], ["Se", "4c", 0.256, 0.7673, 0.7724], ["S", "2b", 0, 0.2339, 0.5]], "relaxed_in": "r²SCAN+rVV10", "starting_structure": "a calculated one from the Open Quantum Materials Database"}, "values": {"filled_shells": {"Tl 6s": {"electrons_per_atom": 1.3, "centre_eV": -6.69, "lower_mark_eV": -11.4, "upper_mark_eV": -3.8}, "Tl 6p": {"electrons_per_atom": 1.5, "centre_eV": null, "lower_mark_eV": null, "upper_mark_eV": -1.6}, "Ag 4d": {"electrons_per_atom": 9.8, "centre_eV": -3.45, "lower_mark_eV": -4.4, "upper_mark_eV": -1.5}, "Se 4p": {"electrons_per_atom": 4.6, "centre_eV": -2.75, "lower_mark_eV": -5.5, "upper_mark_eV": -0.7}, "S 3p": {"electrons_per_atom": 4.7, "centre_eV": -3.05, "lower_mark_eV": -5.9, "upper_mark_eV": -0.9}}, "states_at_the_fermi_level_per_eV_per_atom": 0.006, "mean_states_per_eV_per_atom_in_ranges_from_the_fermi_level": {"−1.5 to 0 eV": 0.6, "−0.3 to 0 eV": 0.13, "0 to 0.3 eV": 0.004, "0 to 1.5 eV": 0.2}, "shares_at_the_fermi_level_percent": {"Se 4p": 58, "Ag 4d": 22, "S 3p": 15, "Tl 6p": 1, "the rest": 3}, "states_at_the_fermi_level_per_eV_per_atom_of_its_element": {"Tl 6s": 0.0, "Tl 6p": 0.0, "Ag 4d": 0.005, "Se 4p": 0.009, "S 3p": 0.007}}, "ground_state": {"method": "r²SCAN+rVV10", "program": "our DFT code", "energy_above_hull_meV_per_atom": 29, "magnetic_order": "none"}, "notes_on_the_results": {"notes": ["Part of Tl 6p lies far down, among the s bands, which pull its lower mark down to −13.6 eV, and can pull its centre too, which comes out at −5.33 eV, so neither is given as a value.", "Within 1.5 eV of the Fermi level the density of states, per eV and atom and averaged over about 0.1 eV, is highest (0.91) at −1.25 eV. Within 1.5 eV of the Fermi level it is lowest (0.003) at +0.10 eV."]}, "run_times": {"this_property": ["Our DFT code, r²SCAN+rVV10 single point with density of states (8 atoms, 7×7×7 k-mesh, 12×12×12 k-mesh for the density of states): 95 s on 16 vCPUs (Intel Xeon)."]}}